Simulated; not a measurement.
{"formula": "LaZn2Al5", "space_group": "Immm", "property": "optical response and colour of a metal", "method": {"name": "r²SCAN", "program": "dft", "known_error": "In our tests on 21 metals, its reflectance near 633 nm missed the measured one by 4 percentage points in the median, but by 19 to 28 in copper, TiN and AuAl₂, and in an earlier test by 38 in VN."}, "notes": ["The spectrum is that of independent particles, without local fields or spin–orbit coupling. The free electrons' damping isn't calculated, but taken as 0.1 eV. The transitions between bands are smeared by 0.1 eV, and their lifetimes, which would smooth peaks and dips, are left out.", "A reflectance is a flat surface's at normal incidence, and the colour is that of its mirror reflection in daylight. They and ε are means over polarisations. The film is free-standing and has that mean ε, and the sunlight is AM1.5G. The sphere is far smaller than the wavelength, and a value for a range is a mean over photon energy. The dip is the lowest clear local minimum from 390 to 750 nm, and its place is only rough.", "r²SCAN misplaces the f levels of La, so the transitions from or to them are unreliable.", "The lowest plasmon is taken as the first energy at which ε₁ rises through zero with an ε₂ under 2, or under 5 if that zero is sharp. The strongest peak of energy loss can lie far higher. Over 8 eV ε₁ often grazes zero, so the plasmon can be many eV wide, and another zero could have counted. Its energy hasn't been tested against measurement."], "values": {"unscreened_plasma_energy_of_free_electrons_eV": 5.55, "least_unscreened_plasma_energy_over_polarisations_eV": 5.28, "polarisation_of_plasmon_and_onset": "none, as they are those of the mean ε", "lowest_plasmon_eV": 13.6, "interband_onset_eV": null, "reflectance_percent": {"450 nm": 69, "550 nm": 66, "633 nm": 65, "650 nm": 65}, "permittivity_at_633_nm": {"ε1": -7.8, "ε2": 30}, "dip_in_reflectance": {"wavelength_nm": 630, "reflectance_percent": 65}, "interband_ε2": {"0.5 eV": 89, "0.75 eV": 55, "1 eV": 51, "1.25 eV": 47, "1.5 eV": 38, "2 eV": 30, "3 eV": 19, "5 eV": 5.1}, "plasmonic_quality_−ε1/ε2_at_633_nm": 0.26, "colour_CIELAB": {"L*": 85, "a*": 0, "b*": -2, "C*": 2}, "sunlight_absorbed_by_an_opaque_piece_percent": 29, "daylight_through_a_10_nm_film_percent": 13, "width_of_hyperbolic_range_eV": 0.0, "absorption_of_a_small_sphere_in_water_um2_per_um3": {"400 to 700 nm": 9.1, "700 to 1350 nm": 3.2}, "mean_interband_ε2_from_800_to_2500_nm": 52}, "structure": {"cell": {"a": 4.089, "b": 7.334, "c": 9.949}, "sites": [["La", "2a", 0, 0, 0], ["Zn", "4j", 0.5, 0, 0.2477], ["Al", "2d", 0.5, 0, 0.5], ["Al", "8l", 0, 0.186, 0.3579]], "relaxed_in": "r²SCAN", "starting_structure": "a calculated one from the Alexandria database"}, "ground_state": {"method": "r²SCAN", "program": "dft", "energy_above_hull_meV_per_atom": 86, "magnetic_order": "none"}, "notes_on_the_results": {"notes": ["The free electrons' plasma energy is 5.55 eV (5.3 along a, 5.9 along b and 5.5 along c). With the transitions between bands, the lowest plasmon lies at 13.60 eV, where the mean ε₁ rises through zero and ε₂, with the free electrons' part, is 0.26.", "The mean ε₂ of the transitions between bands is already over 1 at 0.3 eV, the lowest energy that is looked at, so no onset is given. A clear window, in which it stays under 1 just above the plasmon, is looked for only where the plasmon lies under 5 eV.", "At 633 nm, depending on the polarisation, it reflects 63% along a, 66% along b and 66% along c, a contrast of 3 points.", "The absorption of a small sphere of it in water has no strong, clear peak between 0.5 and 5 eV, but rises to 68 μm² per μm³ by 5 eV. The sphere's plasmon needs ε₁ near −3.5 and a small ε₂."]}, "run_times": {"this_property": ["r²SCAN single point with independent-particle optics (8 atoms, 432 k-points, 216-point k-mesh for the optics, 82 bands, k·p interpolation between the k-points): 61 s on 4 vCPUs (AMD EPYC)."]}}